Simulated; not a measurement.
{"formula": "MnSb2S4", "space_group": "Pnma", "property": "phonon spectrum", "method": {"name": "harmonic phonons by finite displacements in r²SCAN", "program": "Our DFT code for the forces and phonopy 4.13 for the interpolation, with our own scripts for the force constants and sums", "known_error": "In our tests of r²SCAN, 11 of 136 crystals with a measured structure had an imaginary mode, and in 7 crystals whose lowest mode was at 20i to 73i cm⁻¹, VASP's lay within 9 cm⁻¹ of it."}, "notes": ["The force constants are from frozen waves at 8 distinct wavevectors, on a superlattice that is at least 7 Å across. One 10.5 Å across wasn't run, since it might have passed our limits on one calculation's memory, time or number of runs.", "Its magnetic state has less symmetry than its space group, as has any distortion that comes with it, which can split modes, and where it makes two kinds of one named point, the softer is listed.", "The LO–TO splitting is from Born charges and ε∞ found by perturbation theory in our DFT code with PBEsol+U, on the crystal as relaxed in PBEsol+U, with a U of 3.9 eV on Mn, so the longitudinal modes and the highest frequency are less sure than the rest.", "The optical frequencies at Γ are without the shift of the longitudinal modes.", "Wavevectors q are in the reciprocal axes of the conventional cell.", "The values leave out spin–orbit coupling.", "The remaining notes are on the crystal's structure and ground state.", "A real form can lie above another if it is made at high pressure or temperature. DFT can also misrank two forms, as r²SCAN puts rutile above anatase, and hcp Co above bcc.", "A non-collinear magnetic order, of which none was calculated, may be lower.", "r²SCAN can choose the wrong magnetic order, or give one to a crystal that really has none."], "caution": "Some of these results are doubtful; see the notes after them.", "structure": {"cell": {"a": 11.601, "b": 3.811, "c": 14.648}, "sites": [["Mn", "4c", 0.1838, 0.25, 0.1644], ["Sb", "4c", 0.0412, 0.25, 0.6183], ["Sb", "4c", 0.3583, 0.25, 0.4433], ["S", "4c", 0.0744, 0.25, 0.3149], ["S", "4c", 0.1964, 0.25, 0.7284], ["S", "4c", 0.2735, 0.25, 0.007], ["S", "4c", 0.4547, 0.25, 0.5948]], "relaxed_in": "r²SCAN", "starting_structure": "a measured one from the Crystallography Open Database"}, "values": {"has_imaginary_modes": null, "highest_frequency_cm-1": 353, "optical_frequencies_at_gamma_cm-1": [35, 38, 38, 39, 42, 47, 48, 48, 54, 55, 56, 56, 57, 61, 70, 75, 75, 81, 83, 83, 84, 90, 91, 91, 94, 108, 109, 109, 114, 115, 116, 129, 129, 129, 131, 132, 136, 149, 151, 176, 179, 187, 187, 189, 196, 199, 204, 206, 208, 216, 217, 218, 220, 222, 227, 229, 232, 242, 244, 246, 246, 247, 248, 249, 249, 253, 254, 271, 279, 299, 302, 305, 312, 322, 322, 325, 328, 339, 346, 347, 350], "highest_longitudinal_frequency_at_gamma_cm-1": 353, "frequencies_at_zone_boundary_cm-1": {"q = (0, 0, 1/2)": [21, 21, 22, 22, 30, 30, 42, 42, 49, 49, 50, 50, 54, 54, 56, 56, 67, 67, 74, 74, 82, 82, 84, 84, 92, 92, 93, 93, 109, 109, 111, 111, 116, 116, 127, 127, 131, 131, 141, 141, 145, 145, 177, 177, 186, 186, 197, 197, 202, 202, 207, 207, 216, 216, 220, 220, 227, 227, 234, 234, 242, 243, 246, 246, 248, 248, 251, 251, 253, 254, 275, 275, 300, 301, 308, 308, 324, 324, 329, 329, 346, 346, 349, 349], "q = (1/2, 0, 0)": [23, 23, 33, 33, 34, 34, 38, 39, 45, 45, 50, 50, 55, 55, 58, 58, 64, 64, 79, 79, 83, 83, 83, 83, 87, 87, 92, 92, 109, 109, 110, 110, 119, 119, 129, 129, 132, 133, 140, 140, 151, 151, 177, 177, 187, 187, 198, 198, 202, 203, 206, 207, 214, 214, 221, 221, 223, 223, 231, 231, 245, 245, 246, 246, 248, 248, 252, 252, 259, 259, 277, 278, 301, 301, 318, 318, 321, 322, 325, 325, 344, 344, 351, 351], "q = (1/2, 0, 1/2)": [26, 26, 33, 33, 34, 34, 38, 38, 42, 42, 50, 50, 55, 55, 59, 59, 63, 63, 82, 82, 82, 82, 83, 83, 83, 83, 91, 92, 110, 110, 113, 114, 118, 118, 131, 131, 134, 135, 143, 143, 143, 144, 177, 177, 188, 189, 198, 198, 200, 200, 206, 206, 214, 215, 221, 221, 224, 224, 230, 231, 244, 244, 246, 246, 248, 248, 252, 252, 259, 260, 275, 275, 302, 302, 315, 315, 320, 320, 327, 327, 344, 345, 350, 351], "q = (0, 1/2, 1/2)": [47, 47, 48, 48, 64, 64, 69, 69, 75, 75, 79, 79, 82, 82, 85, 85, 89, 89, 92, 92, 94, 94, 99, 99, 108, 109, 114, 114, 119, 120, 124, 124, 127, 128, 130, 130, 139, 139, 141, 141, 164, 165, 168, 168, 194, 195, 198, 199, 204, 204, 204, 205, 225, 225, 227, 227, 238, 238, 240, 240, 243, 244, 245, 245, 246, 248, 249, 250, 263, 263, 277, 278, 280, 281, 281, 281, 310, 310, 311, 311, 329, 329, 335, 335], "q = (0, 1/2, 0)": [47, 47, 48, 48, 64, 64, 69, 69, 75, 75, 79, 79, 81, 81, 85, 85, 89, 89, 92, 92, 92, 92, 98, 98, 111, 111, 113, 113, 121, 121, 124, 124, 126, 126, 130, 130, 140, 140, 141, 141, 164, 164, 168, 168, 196, 196, 196, 196, 204, 204, 205, 205, 225, 225, 227, 227, 238, 238, 241, 241, 242, 242, 246, 246, 247, 247, 249, 249, 263, 263, 277, 277, 278, 278, 283, 283, 310, 310, 311, 311, 329, 329, 335, 335], "q = (1/2, 1/2, 0)": [47, 48, 48, 48, 68, 68, 68, 68, 77, 77, 77, 77, 84, 84, 84, 85, 91, 91, 91, 91, 95, 95, 95, 95, 110, 111, 111, 111, 124, 124, 125, 125, 127, 128, 128, 128, 139, 139, 139, 139, 166, 166, 166, 166, 194, 194, 194, 195, 206, 206, 206, 206, 228, 228, 228, 229, 240, 240, 240, 240, 243, 243, 243, 244, 246, 246, 247, 247, 272, 272, 272, 272, 279, 279, 280, 280, 310, 310, 311, 311, 332, 332, 333, 333], "q = (1/2, 1/2, 1/2)": [47, 47, 48, 48, 67, 68, 68, 68, 77, 77, 77, 77, 84, 84, 84, 84, 91, 91, 91, 91, 94, 95, 95, 95, 110, 111, 111, 111, 124, 124, 125, 125, 127, 128, 128, 128, 138, 139, 139, 139, 166, 166, 166, 166, 194, 194, 194, 194, 206, 206, 207, 207, 228, 228, 228, 229, 240, 240, 240, 240, 243, 244, 244, 244, 245, 245, 246, 246, 272, 272, 272, 272, 279, 279, 280, 280, 310, 310, 311, 311, 332, 332, 333, 333]}, "dispersion_cm-1": {"(ζ, 0, 0)": {"ζ = 0": [0, 0, 0, 35, 38, 38, 39, 43, 48, 48, 50, 54, 55, 56, 57, 57, 61, 70, 75, 75, 81, 83, 83, 84, 90, 91, 91, 94, 108, 109, 109, 114, 115, 119, 129, 129, 129, 132, 136, 145, 149, 151, 176, 179, 187, 187, 189, 196, 199, 206, 208, 212, 216, 217, 218, 220, 222, 227, 231, 232, 244, 246, 246, 247, 247, 248, 249, 249, 253, 271, 278, 279, 299, 302, 312, 322, 322, 323, 325, 328, 339, 346, 350, 350], "ζ = 1/4*": [13, 19, 21, 32, 34, 35, 39, 42, 46, 49, 50, 52, 54, 57, 58, 60, 60, 68, 74, 81, 82, 83, 83, 84, 84, 90, 91, 94, 108, 109, 110, 113, 117, 118, 128, 129, 131, 133, 138, 142, 149, 153, 176, 178, 187, 187, 193, 197, 199, 206, 207, 210, 215, 215, 220, 221, 222, 226, 231, 231, 244, 246, 246, 246, 247, 249, 250, 250, 254, 267, 278, 278, 300, 301, 314, 322, 322, 323, 324, 326, 342, 346, 350, 351], "ζ = 1/2": [23, 23, 33, 33, 34, 34, 38, 39, 45, 45, 50, 50, 55, 55, 58, 58, 64, 64, 79, 79, 83, 83, 83, 83, 87, 87, 92, 92, 109, 109, 110, 110, 119, 119, 129, 129, 132, 133, 140, 140, 151, 151, 177, 177, 187, 187, 198, 198, 202, 203, 206, 207, 214, 214, 221, 221, 223, 223, 231, 231, 245, 245, 246, 246, 248, 248, 252, 252, 259, 259, 277, 278, 301, 301, 318, 318, 321, 322, 325, 325, 344, 344, 351, 351]}, "(0, ζ, 0)": {"ζ = 0": [0, 0, 0, 35, 38, 38, 39, 43, 47, 48, 48, 55, 55, 56, 56, 57, 61, 70, 75, 75, 81, 83, 84, 86, 90, 91, 91, 94, 109, 109, 114, 115, 116, 129, 129, 129, 131, 132, 136, 149, 151, 160, 176, 179, 187, 187, 189, 199, 204, 206, 208, 216, 217, 217, 218, 220, 227, 229, 232, 232, 242, 244, 246, 246, 248, 249, 249, 253, 254, 271, 279, 288, 299, 302, 305, 312, 322, 323, 325, 328, 339, 346, 347, 350], "ζ = 1/4": [47, 49, 50, 53, 54, 57, 57, 58, 61, 61, 68, 71, 71, 74, 75, 77, 84, 87, 87, 88, 94, 95, 96, 98, 102, 104, 104, 105, 112, 115, 116, 120, 123, 124, 126, 128, 128, 129, 132, 143, 143, 144, 174, 178, 189, 190, 190, 192, 208, 209, 212, 215, 219, 220, 227, 231, 231, 234, 236, 236, 237, 237, 240, 241, 247, 248, 252, 255, 265, 268, 274, 281, 288, 294, 297, 299, 309, 310, 318, 318, 336, 336, 337, 342], "ζ = 1/2": [47, 47, 48, 48, 64, 64, 69, 69, 75, 75, 79, 79, 81, 81, 85, 85, 89, 89, 92, 92, 92, 92, 98, 98, 111, 111, 113, 113, 121, 121, 124, 124, 126, 126, 130, 130, 140, 140, 141, 141, 164, 164, 168, 168, 196, 196, 196, 196, 204, 204, 205, 205, 225, 225, 227, 227, 238, 238, 241, 241, 242, 242, 246, 246, 247, 247, 249, 249, 263, 263, 277, 277, 278, 278, 283, 283, 310, 310, 311, 311, 329, 329, 335, 335]}, "(0, 0, ζ)": {"ζ = 0": [0, 0, 0, 35, 38, 39, 39, 43, 47, 48, 48, 54, 55, 56, 56, 57, 62, 70, 75, 75, 81, 83, 83, 84, 91, 91, 92, 94, 109, 109, 109, 114, 115, 116, 129, 129, 129, 131, 132, 136, 150, 151, 176, 179, 187, 187, 195, 196, 199, 204, 206, 208, 216, 217, 218, 222, 227, 229, 232, 234, 242, 244, 246, 246, 247, 249, 249, 251, 253, 254, 271, 279, 299, 302, 305, 312, 322, 325, 328, 330, 346, 347, 350, 353], "ζ = 1/4*": [11, 12, 15, 31, 31, 41, 41, 42, 44, 48, 49, 53, 55, 56, 56, 57, 63, 69, 74, 75, 81, 83, 83, 84, 91, 92, 93, 94, 109, 109, 110, 114, 115, 116, 127, 128, 131, 132, 135, 139, 147, 150, 176, 179, 186, 187, 196, 198, 198, 204, 206, 208, 216, 216, 218, 221, 227, 228, 233, 234, 242, 244, 246, 246, 248, 249, 250, 252, 252, 254, 272, 278, 299, 301, 306, 311, 323, 325, 328, 330, 346, 346, 350, 351], "ζ = 1/2": [21, 21, 22, 22, 30, 30, 42, 42, 49, 49, 50, 50, 54, 54, 56, 56, 67, 67, 74, 74, 82, 82, 84, 84, 92, 92, 93, 93, 109, 109, 111, 111, 116, 116, 127, 127, 131, 131, 141, 141, 145, 145, 177, 177, 186, 186, 197, 197, 202, 202, 207, 207, 216, 216, 220, 220, 227, 227, 234, 234, 242, 243, 246, 246, 248, 248, 251, 251, 253, 254, 275, 275, 300, 301, 308, 308, 324, 324, 329, 329, 346, 346, 349, 349]}}, "density_of_states": {"bin_width_cm-1": 20, "percent_of_modes": [1, 3, 6, 9, 10, 7, 9, 3, 4, 5, 6, 9, 9, 5, 3, 5, 4, 2], "percent_imaginary": 1.1}, "mean_frequency_cm-1": null, "zero_point_energy_meV_per_atom": null, "vibrational_entropy_J_per_K_mol_atoms": null, "isochoric_heat_capacity_J_per_K_mol_atoms": null}, "ground_state": {"method": "r²SCAN", "program": "our DFT code", "energy_above_hull_meV_per_atom": 12, "magnetic_order": "antiferromagnetic"}, "notes_on_the_results": {"notes": ["It isn't settled whether any mode is imaginary. Although no mode is imaginary at the wavevectors that were calculated, the interpolation makes 1.1% of the modes between them imaginary, down to 42i cm⁻¹. Calculated directly at q = (0, 1/4, 0), where it gave 40i, the lowest mode is 47 cm⁻¹.", "The zone's boundary is listed only where a wave doubles the cell. The softest mode there has 59% of its kinetic energy on Sb, 29% on S and 12% on Mn, and moves the atoms mostly along a.", "The sums over the modes don't count as values, since they need every mode to be real, which is in doubt. With every imaginary mode, which is 1.1% of all, taken as a real one of the same size, the sums over the zone give a mean frequency of 172 cm⁻¹, a zero-point energy of 32.0 meV per atom, and at 298 K an entropy of 35.1 and a heat capacity of 23.2 J/(K·mol of atoms).", "The forces are those of its calculated antiferromagnetic order at 0 K.", "The dispersion's lines are in the reciprocal axes of the conventional cell, and run from Γ up to the wave that doubles the primitive cell. A point with * is interpolated, which is least sure for the lowest branches, and can make a real mode imaginary. At ζ = 0 the longitudinal modes have their shift for that direction. On a superlattice under 10 Å across, a low mode with * can be off by half or more, as one was in our test of HfVGe. The moments make some equivalent directions unlike. Each line is only one of those, and its indices don't say which. Here the interpolation may well make the lowest modes too soft.", "The remaining notes are on the crystal's structure and ground state.", "Another structure of this formula, one from the Materials Project in space group C2/m, lies 9 meV per atom below the crystal.", "Without a U, the gap in r²SCAN of a compound with moments on an open d shell can be several times too narrow."]}, "run_times": {"this_property": ["Our DFT code, r²SCAN single point, 380 runs (spin-polarised): from 52 s (56 atoms, 24 k-points) to 5.6 min (112 atoms, 12 k-points) on 16 vCPUs, summing to 15 h.", "Our DFT code, r²SCAN single point, 42 runs (224 atoms, 6 k-points, spin-polarised): 2.9 to 6.0 min each on 32 vCPUs (AMD EPYC), summing to 3.0 h.", "Our DFT code, PBEsol+U single point, 2 runs (56 atoms, spin-polarised): 35 s (12 k-points) and 1.9 min (40 k-points) on 16 vCPUs (AMD EPYC).", "Our DFT code, PBEsol+U relaxation (56 atoms, 12 k-points, spin-polarised, 11 steps): 1.8 min on 16 vCPUs (AMD EPYC).", "Our DFT code, PBEsol+U single point with band energies, 3 runs (56 atoms, 40 k-points, spin-polarised): from 2.8 min (bands at 68 k-points) to 4.2 min (bands at 69 k-points) on 16 vCPUs (AMD EPYC), summing to 10 min.", "Our DFT code, PBEsol+U DFPT permittivity and Born charges with their ground state (56 atoms, 24 k-points, spin-polarised): 91 min on 32 vCPUs (Intel Xeon).", "phonopy, phonon spectrum and thermal properties from given force constants (28 atoms): 11 s on 4 vCPUs (AMD EPYC).", "phonopy, phonon density of states from given force constants (28 atoms): 4 s on 4 vCPUs (AMD EPYC).", "phonopy, phonon dispersion from given force constants (28 atoms): 2 s on 4 vCPUs (AMD EPYC).", "Together these used 394 vCPU-hours."]}}